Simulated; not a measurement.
{"formula": "LiDyTe2", "space_group": "P-3m1", "property": "orbital make-up of the electronic states", "method": {"name": "r²SCAN+rVV10, with Löwdin's projections of the states", "program": "our DFT code", "known_error": "In our tests on 61 crystals, our DFT code and VASP agreed within 0.05 eV on a centre and 1 point on a share nine times in ten, but another choice of orbitals often changes a share by 10 to 60% of itself, and typically moves a centre by 0.1 eV, or by 0.3 for an early metal's d and 0.7 for a metal's p."}, "notes": ["Our DFT code projects the states on free atoms' orbitals, made orthogonal by Löwdin's method, and our own script averages over energy, so counts and shares are approximate.", "A shell's centre is the mean energy of the middle 80% of its filled states, over all its element's atoms, and its marks are the means around their 10% and 90% points. Its count includes its share of the bonds, so a formally empty shell has one too.", "Energies are from the valence-band top, and states are counted down to −17 eV. A shell may have gaps between its marks, so its centre is a mean and needn't be a level. Weight in a distant band can pull a mark far out, and the centre too.", "The shares of the highest filled and the lowest empty state are means over any states that are degenerate with them. Those within 0.3 eV can differ, since a flatter band nearby can outweigh that state.", "The rest of the states lies in shells that aren't named, such as most elements' outer s, or in no orbital, as between the atoms. Most metals' empty p shells aren't projected on, so their neighbours' counts and shares take in part of that weight.", "The d shell of Dy is wide enough to take in part of the neighbours' states, so its weight in the filled states can be too high.", "These states are calculated without spin–orbit coupling, which would split Te 5p.", "The remaining notes are on the crystal's structure and ground state.", "Dy is calculated as trivalent, with its 4f electrons held in the core, so their moment and levels are left out. Its PAW file is pslibrary's, regenerated with an added f projector that was set by agreement with VASP.", "Without spin–orbit coupling, a narrow gap in r²SCAN+rVV10 of a compound of Sb, Te, Hg or Tl can be too wide as well as too narrow.", "With spin–orbit coupling a gap in r²SCAN+rVV10 is usually too narrow, so it needn't be nearer the real one than the gap without.", "The ground state's values with spin–orbit coupling are our DFT code's without it, plus the changes that VASP finds in r²SCAN, since our DFT code can't add it with our PAW files that hold 4f electrons in the core."], "caution": "The crystal's structure or ground state is in some doubt; see the notes after the results.", "values": {"filled_shells": {"Dy 5d": {"electrons_per_atom": 1.9, "centre_eV": null, "lower_mark_eV": null, "upper_mark_eV": -1.2}, "Te 5s": {"electrons_per_atom": 1.7, "centre_eV": -10.5, "lower_mark_eV": -10.9, "upper_mark_eV": -9.5}, "Te 5p": {"electrons_per_atom": 4.7, "centre_eV": -2.08, "lower_mark_eV": -3.5, "upper_mark_eV": -0.9}}, "shares_within_0.3_eV_of_the_valence_band_top_percent": {"Te 5p": 95, "Dy 5d": 4, "the rest": 2}, "shares_within_0.3_eV_of_the_conduction_band_bottom_percent": {"Dy 5d": 80, "Te 5p": 11, "Te 5s": 1, "the rest": 8}, "shares_of_the_highest_filled_state_percent": {"Te 5p": 98, "the rest": 2}, "shares_of_the_lowest_empty_state_percent": {"Dy 5d": 84, "Te 5p": 8, "the rest": 8}}, "structure": {"cell": {"a": 4.272, "c": 7.109}, "sites": [["Li", "1a", 0, 0, 0], ["Dy", "1b", 0, 0, 0.5], ["Te", "2d", "1/3", "2/3", 0.2439]], "relaxed_in": "r²SCAN+rVV10", "starting_structure": "a calculated one from the Alexandria database"}, "ground_state": {"method": "r²SCAN+rVV10", "program": "our DFT code", "energy_above_hull_meV_per_atom": 0, "magnetic_order_without_4f_moments": "none"}, "notes_on_the_results": {"notes": ["Part of Dy 5d lies far down, among the s bands, which pull its lower mark down to −9.0 eV, and can pull its centre too, which comes out at −2.71 eV, so neither is given as a value.", "The remaining notes are on the crystal's structure and ground state.", "The ground state's band edges weren't searched for again with spin–orbit coupling, so its gap with that may be too wide."]}, "run_times": {"this_property": ["Our DFT code, r²SCAN+rVV10 single point with density of states (4 atoms, 196 k-points, 1,800-point k-mesh for the density of states): 12 s on 4 vCPUs (Intel Xeon)."]}}